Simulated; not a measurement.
{"formula": "Ga8Ge", "space_group": "Fmmm", "property": "relaxed structure and formation energy", "method": {"name": "r²SCAN", "program": "dft", "known_error": "On alloys and other crystals with few anions or none in our tests, it missed measured formation enthalpies by 0.05 eV per atom and volumes by 1.5% on average. Its competing phases and elements may have used one too. Put on one zero, their energies agreed within 0.13 meV per atom in nine of ten, but about one magnetic run in fifty ended in another state."}, "notes": ["A learned potential took the relaxation's first steps, and DFT finished it. No distortion of lower symmetry was looked for, except any that an order of spins or orbitals brings, so the crystal may be unstable against one.", "The hull is built from a list of measured and predicted phases of these elements, in the same method. Most of those were relaxed by a learned potential and then loosely by DFT, which in a few left the potential's cell as it was.", "The states at the Fermi level are averaged over about 0.1 eV.", "A label such as Ga1 counts that element's sites, in the structure's order.", "The formation energy is relative to α-Ga and diamond Ge."], "caution": "Some of these results are doubtful; see the notes after them.", "values": {"formation_energy_eV_per_atom": 0.136, "energy_above_hull_meV_per_atom": 136, "cohesive_energy_eV_per_atom": 2.82, "band_gap_eV": 0.0, "states_at_fermi_level_per_eV_per_atom": 0.39, "unenhanced_sommerfeld_coefficient_mJ_per_K2_per_mol_of_atoms": 0.92, "density_g_per_cm3": 6.41, "volume_Å3_per_atom": 18.14, "magnetic_order": "none", "dimensions_of_bonding": 3, "is_polar": false, "nearest_neighbours_Å": {"Ga–Ge": 2.64, "Ga–Ga": 2.67}, "neighbours": {"Ga1": "6 Ga (2 at 2.67, 2 at 2.79 and 2 at 2.89 Å) and 2 Ge at 2.85 Å", "Ga2": "1 Ge at 2.64 Å and 8 Ga (2 at 2.79, 4 at 2.86 and 2 at 2.89 Å)", "Ga3": "9 Ga at 2.67 to 2.86 Å", "Ge": "6 Ga (2 at 2.64 and 4 at 2.85 Å) and 2 Ge at 2.79 Å"}, "lowest_mixture_of_other_formulas": [{"formula": "Ga", "share_of_atoms": 0.889}, {"formula": "Ge", "share_of_atoms": 0.111}], "energy_above_that_mixture_meV_per_atom": 136}, "structure": {"cell": {"a": 2.788, "b": 15.005, "c": 15.614}, "sites": [["Ga", "8h", 0, 0.3342, 0], ["Ga", "8i", 0, 0, 0.1691], ["Ga", "16m", 0, 0.1666, 0.3289], ["Ge", "4a", 0, 0, 0]], "relaxed_in": "r²SCAN", "before_relaxation": {"source": "a calculated one from the Alexandria database", "space_group": "C2/m", "cell": {"a": 2.86, "b": 15.813, "c": 7.654, "beta": 98.1}, "sites": [["Ga", "4g", 0, 0.1699, 0], ["Ga", "4i", 0.332, 0, 0.6715], ["Ga", "8j", 0.1641, 0.3286, 0.3333], ["Ge", "2a", 0, 0, 0]]}}, "notes_on_the_results": {"notes": ["In a separate calculation of its elastic constants at 0 K, a strain lowered the structure's energy, so it came out mechanically unstable. These values are for it undistorted.", "The crystal's relaxation began in space group C2/m with 9 atoms in the primitive cell, and ended within 0.03 Å of the higher symmetry of space group Fmmm.", "Another structure of this formula, one from Alexandria in space group C2/m, lies 2 meV per atom above the crystal, which counts as a tie, and has nearly the same volume.", "No moments survive from a start with parallel spins."]}, "run_times": {"relaxation_and_ground_state": ["The learned potential PET-MAD, first guess at the structure, which DFT may not use (9 atoms): 12 s on 4 vCPUs (AMD EPYC).", "r²SCAN single point, 2 runs (9 atoms): 9 s (240 k-points, light settings) and 15 s (81 k-points, spin-polarised) on 4 vCPUs (AMD EPYC).", "r²SCAN single point (9 atoms, 240 k-points, spin-polarised, light settings): 8 s on 16 vCPUs (AMD EPYC).", "r²SCAN relaxation, 3 runs (9 atoms): from 20 s (270 k-points, 9 steps) to 25 s (270 k-points, 12 steps) on 16 vCPUs (AMD EPYC), summing to 69 s.", "r²SCAN single point with band energies (9 atoms, 375 k-points, bands at 438 k-points): 9 s on 16 vCPUs (AMD EPYC).", "Together these used 25 vCPU-minutes."]}}